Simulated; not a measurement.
{"title": "HCl turning OH into H₂O, on bare rutile GeO₂(110) (after 1 HCl)", "sort": "an anion's removal by an acid", "process": "chemical etching, by neutral molecules or atoms in a vacuum, with no ions, light or solvent", "equation": "*Ge + *OH + HCl(g) → *Ge–Cl + H₂O(g)", "notation": "A star marks an atom that is bound to the rest of the solid, a dot a dangling bond, and (g) one molecule or atom in the gas. A cation is written with every halogen that touches it, shared ones included, and without its other anions, so that isn't its valence.", "surface": "bare rutile GeO₂(110). The surface had already been through *Ge + *O + HCl(g) → *Ge–Cl + *O–H. Each earlier step gave the lowest such product that a search found, whatever its barrier.", "molecules": ["HCl, hydrogen chloride"], "series": [{"series": "A molecule parts over two of the surface's atoms (the etchant: HCl; the proton's relay: none; the earlier steps: 1 × HCl on one anion; the atoms to which its halves are drawn: a cation and OH)", "what_changes": "the surface and its site", "here": "bare rutile GeO₂(110); Ge and OH"}, {"series": "A molecule parts over two of the surface's atoms (the etchant: HX; the proton's relay: none; the surface: bare rutile GeO₂(110); the earlier steps: 1 × HX on one O; the atoms to which its halves are drawn: Ge and OH)", "what_changes": "the halogen X", "here": "Cl"}], "method": {"slab": "The slab was cut from the bulk crystal, with 4 trilayers, of which the lowest 2 are held. Its back is bare and relaxed. For this record DFT relaxed all but the 72 held atoms of the slab's 146 (Ge₄₈HO₉₆Cl), in a periodic cell of 10.62 by 10.62 Å at 72° (1.07 nm²) that is 27.5 Å high. The cell's sides and the held atoms' places were set beforehand, with our DFT code, another plane-wave PAW code.", "dft": "Plane-wave PAW DFT in VASP 6.6.1, with a cutoff of 500 eV, the Γ point alone, Gaussian smearing of 0.01 eV and a dipole correction. Each gas is one molecule in a box, at the same cutoff. The PAW datasets are VASP's Cl_h, Ge_d, H_GW and O_GW_new, whose projectors are applied in real space on slabs. Structures were converged on r²SCAN+rVV10's own forces, to 0.03 eV/Å unless a doubt says otherwise, by our optimiser, in which a learned potential only chooses the next point. Each energy is then a single point from a fresh start, with its total moment held at a whole number. Where a closed shell on a slab had orbitals that polarise easily, or a narrow gap, a start with opposed moments was tried too, and a triplet if that won, if the gap was narrow or, in r²SCAN+rVV10, if one atom had filled and empty levels close together. A molecule with a small gap was tried at other total moments. Other methods began from r²SCAN+rVV10's moments, and on a slab kept an open shell's total. The lowest state is given, and that search can miss a lower one. The values in HSE06-D3(BJ), rev-vdW-DF2 and RPBE are such single points on r²SCAN+rVV10's structures, and not those methods' own minima or saddles. RPBE has no dispersion term, so can put a state that dispersion binds, as it does a large adsorbed molecule, far too high. Short launches in RPBE start each run, seed its spins, and print the charges of r²SCAN+rVV10's orbitals, which they then hold still. Their energies and forces, of which VASP can warn, aren't used. HSE06's exact exchange is on VASP's coarser grid (PRECFOCK = Fast), which by an estimate puts about 1% of such cases off by 0.02 to 0.05 eV, or over 10% of a small value.", "search": "Paths were searched with the potential PET-MAD (PET-MAD-S 1.6, learned from r²SCAN without spin), with D3(BJ) added. From 3 choices of reacting atoms it relaxed 100 poses with the bonds half made, tried to climb from 6 of them to saddles, and drove the bonds from 10 other starts, and found 5 paths, repeats included. The choices were of these sorts: over two bonded atoms; over two atoms that aren't bonded. 2 of the lowest paths were then tried in DFT. The record gives one that runs downhill from the gas if there is one, and otherwise the lowest, preferring those without side reactions. Each saddle has a negative curvature in DFT, and was followed down on both sides. A lower path, or another reaction altogether, may exist. Any barrier between the gas and the path's start wasn't searched for in DFT. Beside those counts, a second search from 26 new starts, with another learned potential, offered DFT one further path. The path that is given came from it. The lowest product was also sought by a second search, from new starts.", "zero_point_terms": "They are harmonic, from the vibrations of 19 atoms at and around the reacting bonds, with all the others held. DFT's are from central differences of 0.03 Å, which soften the turning of an X–H, so that a free H₂'s or HF's reads up to about 200i cm⁻¹. "}, "known_errors": ["This sort of step hasn't been checked against measurements. Where 17 saddles from the same search were set against experiments, mostly for small molecules on silicon and metals, r²SCAN+rVV10's energy from the gas was off by 0.38 eV on average (70% of their mean size), and too low in 16. These checks, and any counts of repeated searches, are from calculations in our DFT code, another code. The quickest 26 of 28 steps that were searched afresh in both codes had the same sort of outcome, though in one a search found only a part of the path. Their r²SCAN+rVV10 barriers and other energies differed by a mean 0.018 eV (under 2%), and by at most 0.05 eV but for two reaction energies (0.13 and 0.28 eV), whose searches probably found different products. The other 2 weren't compared.", "In a random 44 steps with a whole barrier, a harder search from another seed moved that by a mean 0.04 eV (3%), and lowered no highest saddle by over 0.05 eV, but in two it found only a barrier 0.3 or 0.5 eV (5 or 48%) higher. Of eight with a partial or stray path, it lowered one by 1.05 eV (75% of those barriers' mean). Of 11 with no barrier, it gave a saddle in one. ", "Energies are electronic ones, extrapolated to no smearing, with no zero-point, thermal or entropy terms and no spin–orbit coupling. They hold for this slab and coverage, and the slab's size wasn't varied for this case.", "A surface that earlier steps prepared may not be in its lowest form. "], "doubts": ["Binding on this face changes with the number of layers. On the bare slab, split water is bound about 0.1 eV (7%) more weakly than with five or six."], "reacting_bonds": {"mechanism_searched": "The molecule's Cl goes to Ge. Its H goes to OH, which leaves as H₂O.", "site_and_mechanism": "over two atoms that aren't bonded", "bonds_to_form": ["Ge118–Cl147", "O139–H148"], "bonds_to_break": ["Cl147–H148"], "bonds_free_to_break_or_stay": ["O139–Ge121", "O139–Ge126"]}, "outcome": "One saddle was found on the path. The step's largest rise is from the path's end to the products apart.", "values": [{"quantity": "barrier", "definition": "The energy of the saddle less that of the path's start.", "eV": {"r²SCAN+rVV10": 0.09, "HSE06-D3(BJ)": 0.12, "rev-vdW-DF2": 0.09, "RPBE": 0.18}, "agreement": "The slab's 3 methods with dispersion span 0.03 eV.", "zero_point_term_to_add_eV": {"r²SCAN+rVV10": -0.05}}, {"quantity": "saddle's energy from the gas", "definition": "The energy of the saddle less that of the reactants apart. It's negative where the saddle lies below the gas's level.", "eV": {"r²SCAN+rVV10": -0.5, "HSE06-D3(BJ)": -0.43, "rev-vdW-DF2": -0.41, "RPBE": 0.26}, "agreement": "The slab's 3 methods with dispersion agree on the sign, and span 0.09 eV, or 18% of r²SCAN+rVV10's value. RPBE, without dispersion, has the opposite sign to r²SCAN+rVV10.", "zero_point_term_to_add_eV": {"r²SCAN+rVV10": 0.01}}, {"quantity": "reverse barrier", "definition": "The energy of the saddle less that of the path's end.", "eV": {"r²SCAN+rVV10": 0.16, "HSE06-D3(BJ)": 0.21, "rev-vdW-DF2": 0.14, "RPBE": 0.14}, "agreement": "The slab's 3 methods with dispersion span 0.07 eV, or 44% of r²SCAN+rVV10's value.", "zero_point_term_to_add_eV": {"r²SCAN+rVV10": -0.11}}, {"quantity": "largest rise", "definition": "Each method's own largest rise from one state to a later one, between the reactants and the products, among the states that it calculated. In r²SCAN+rVV10 it's from the path's end to the products apart. In r²SCAN+rVV10 its surface after the step lies 0.99 eV above the lowest product found, so a better way to the gas may need up to that much less.", "eV": {"r²SCAN+rVV10": 2.28, "HSE06-D3(BJ)": 2.07, "rev-vdW-DF2": 2.01, "RPBE": 1.27}, "agreement": "The slab's 3 methods with dispersion span 0.27 eV, or 12% of r²SCAN+rVV10's value.", "zero_point_term_to_add_eV": {"r²SCAN+rVV10": -0.1}}, {"quantity": "adsorption energy", "definition": "The energy of the path's start less that of the reactants apart. It's negative where the gas binds, before it reacts. Only places near the reacting sites were searched.", "eV": {"r²SCAN+rVV10": -0.59, "HSE06-D3(BJ)": -0.55, "rev-vdW-DF2": -0.5, "RPBE": 0.08}, "agreement": "The slab's 3 methods with dispersion agree on the sign, and span 0.09 eV, or 15% of r²SCAN+rVV10's value. RPBE, without dispersion, has the opposite sign to r²SCAN+rVV10.", "zero_point_term_to_add_eV": {"r²SCAN+rVV10": 0.06}}, {"quantity": "reaction energy", "definition": "The energy of the products apart less that of the reactants apart. It's negative where the step releases energy. The surface after was relaxed from this path's end, and may not be in its lowest form.", "eV": {"r²SCAN+rVV10": 1.63, "HSE06-D3(BJ)": 1.43, "rev-vdW-DF2": 1.46, "RPBE": 1.27}, "agreement": "The slab's 3 methods with dispersion agree on the sign, and span 0.20 eV, or 12% of r²SCAN+rVV10's value. RPBE, without dispersion, has the same sign as r²SCAN+rVV10.", "zero_point_term_to_add_eV": {"r²SCAN+rVV10": 0.02}}, {"quantity": "reaction energy to the lowest product found", "definition": "The same equation's energy, to the lowest product of a separate search over sites and conformers, which a learned potential proposed and DFT relaxed. No path to that product was calculated. This case's series take this value. Its route or site: over two bonded atoms. In it Ge121 is bonded to O140, O110, O133, O109, O130 and Cl147; Ge126 is bonded to O144, O114, O138, O109, O129 and Cl147; Cl147 is bonded to Ge121 and Ge126.", "eV": {"r²SCAN+rVV10": 0.64, "HSE06-D3(BJ)": 0.5, "rev-vdW-DF2": 0.57, "RPBE": 0.63}, "agreement": "The slab's 3 methods with dispersion agree on the sign, and span 0.14 eV, or 22% of r²SCAN+rVV10's value. RPBE, without dispersion, has the same sign as r²SCAN+rVV10."}, {"quantity": "reaction energy before anything leaves", "definition": "The energy of the path's end less that of the reactants apart.", "eV": {"r²SCAN+rVV10": -0.65, "HSE06-D3(BJ)": -0.64, "rev-vdW-DF2": -0.54, "RPBE": 0.11}, "agreement": "The slab's 3 methods with dispersion agree on the sign, and span 0.11 eV, or 17% of r²SCAN+rVV10's value. RPBE, without dispersion, has the opposite sign to r²SCAN+rVV10.", "zero_point_term_to_add_eV": {"r²SCAN+rVV10": 0.12}}, {"quantity": "desorption energy of what leaves", "definition": "The energy of the products apart less that of the path's end. It includes the surface's relaxation afterwards, and no barrier to it was searched for. In r²SCAN+rVV10 its surface after the step lies 0.99 eV above the lowest product found, so a better way to the gas may need up to that much less.", "eV": {"r²SCAN+rVV10": 2.28, "HSE06-D3(BJ)": 2.07, "rev-vdW-DF2": 2.01, "RPBE": 1.16}, "agreement": "The slab's 3 methods with dispersion agree on the sign, and span 0.27 eV, or 12% of r²SCAN+rVV10's value. RPBE, without dispersion, has the same sign as r²SCAN+rVV10.", "zero_point_term_to_add_eV": {"r²SCAN+rVV10": -0.1}}], "rate_constants": {"about": "log₁₀ of rates in s⁻¹ over one saddle at one site, by harmonic transition-state theory. Each takes its method's energies, and r²SCAN+rVV10's quantum vibrations of the atoms that the zero-point terms cover, with those under 50 cm⁻¹ raised to that. The spread is that of the methods with dispersion. It isn't the whole error, since tunnelling, other paths, anharmonic motion and the other atoms' entropy are left out. None is given where a barrier is too low for the theory, or from a molecule that the method binds by under 3kT. They haven't been checked against measurements, and aren't rates of growth or etching.", "tables": [{"of": "From the gas over the saddle. It's for a free site and an ideal gas at 1 Torr, and holds while adsorbed molecules mostly desorb again. None is given where they would mostly fill the site. The products lie above this saddle, so the whole step can be far slower.", "rates": [{"celsius": 600, "log10_per_second": {"r²SCAN+rVV10": null, "HSE06-D3(BJ)": 4.6, "rev-vdW-DF2": 4.5, "RPBE": 0.6}}]}, {"of": "From the path's start over the saddle. The molecule can desorb instead, so this doesn't rank gases by how readily they react. The products lie above this saddle, so the whole step can be far slower.", "rates": [{"celsius": 25, "log10_per_second": {"r²SCAN+rVV10": 11.4, "HSE06-D3(BJ)": 10.9, "rev-vdW-DF2": 11.4, "RPBE": null}, "spread_in_decades": 0.5}, {"celsius": 250, "log10_per_second": {"r²SCAN+rVV10": 11.6, "HSE06-D3(BJ)": 11.4, "rev-vdW-DF2": 11.6, "RPBE": null}, "spread_in_decades": 0.2}, {"celsius": 600, "log10_per_second": {"r²SCAN+rVV10": 11.8, "HSE06-D3(BJ)": 11.6, "rev-vdW-DF2": 11.8, "RPBE": null}, "spread_in_decades": 0.2}]}, {"of": "Backwards from the path's end over the saddle. The molecule can desorb instead, so this doesn't rank gases by how readily they react.", "rates": [{"celsius": 25, "log10_per_second": {"r²SCAN+rVV10": 11.6, "HSE06-D3(BJ)": 10.7, "rev-vdW-DF2": null, "RPBE": 11.8}}, {"celsius": 250, "log10_per_second": {"r²SCAN+rVV10": 12.1, "HSE06-D3(BJ)": 11.6, "rev-vdW-DF2": null, "RPBE": null}}, {"celsius": 600, "log10_per_second": {"r²SCAN+rVV10": null, "HSE06-D3(BJ)": 12.1, "rev-vdW-DF2": null, "RPBE": null}}]}]}, "states": {"about": "All of these are r²SCAN+rVV10's, unless a key names another method. An atom's number is its place in the cell, and a bonded neighbour is any atom within about 1.3 times the sum of the covalent radii, which at a saddle can be a mere contact. Energies count from the surface before the step, with any arriving gas far away. An imaginary wavenumber is from DFT's curvature along a direction that the optimiser's model gave, so its size is roughly a lower limit. Stiff vibrations are the harmonic ones above 1300 cm⁻¹, of the atoms around the reacting bonds alone. A slab's gap and edges are those of the whole thin slab at its k-points, surface states and underside included, so they aren't the material's own. Where a molecule has no bound empty level, its LUMO is a state of its box. The dipole is the whole cell's, and is positive where its positive end is on top. Bader's charges are from VASP's smooth valence density, in basins that critic2 found, and in tests lay up to 0.23 e from those of our DFT code (about 6% of Si's, and 10% of H's). ", "in_order": [{"state": "the surface before the step", "is": "a minimum", "lengths_Å": {"O139–Ge121": 1.93, "O139–Ge126": 1.93}, "stiff_vibrations_per_cm": [3382], "bonded_neighbours_Å": {"Ge118": "O106 1.79, O135 1.86, O136 1.86, O130 1.87, O129 1.87", "Ge121": "O140 1.79, O110 1.89, O133 1.90, O139 1.93, O109 1.94, O130 1.94", "Ge126": "O144 1.79, O114 1.90, O138 1.90, O139 1.93, O109 1.94, O129 1.94", "O139": "H146 0.99, Ge126 1.93, Ge121 1.93"}, "bader_charges_e": {"Ge118": 2.49, "Ge121": 2.55, "Ge126": 2.55, "O139": -1.29}, "gap_eV": {"r²SCAN+rVV10": 2.31, "HSE06-D3(BJ)": 3.54}, "band_edges_from_the_vacuum_eV": {"r²SCAN+rVV10": {"highest_filled": -8.17, "lowest_empty": -5.86}, "HSE06-D3(BJ)": {"highest_filled": -9.05, "lowest_empty": -5.51}}, "dipole_e_Å": 0.07}, {"state": "the arriving gas", "is": "a molecule of HCl", "lengths_Å": {"Cl147–H148": 1.28}, "stiff_vibrations_per_cm": [2979], "bonded_neighbours_Å": {"Cl147": "H148 1.28", "H148": "Cl147 1.28"}, "bader_charges_e": {"Cl147": -0.3, "H148": 0.3}, "homo_lumo_gap_eV": {"r²SCAN+rVV10": 7.79, "HSE06-D3(BJ)": 8.3}}, {"state": "the path's start", "is": "a minimum", "energy_eV": -0.59, "lengths_Å": {"Ge118–Cl147": 2.7, "O139–H148": 1.96, "Cl147–H148": 1.31, "O139–Ge121": 1.97, "O139–Ge126": 1.97}, "stiff_vibrations_per_cm": [2621, 3270], "bonded_neighbours_Å": {"Ge118": "O106 1.84, O135 1.86, O136 1.86, O129 1.88, O130 1.88, Cl147 2.70", "Ge121": "O140 1.79, O110 1.88, O133 1.90, O130 1.93, O109 1.93, O139 1.97", "Ge126": "O144 1.79, O114 1.88, O138 1.90, O129 1.93, O109 1.93, O139 1.97", "O139": "H146 0.99, Ge121 1.97, Ge126 1.97", "Cl147": "H148 1.31, Ge118 2.70", "H148": "Cl147 1.31"}, "bader_charges_e": {"Ge118": 2.48, "Ge121": 2.55, "Ge126": 2.55, "O139": -1.3, "Cl147": -0.33, "H148": 0.4, "sum over the atoms from the gas": 0.07}, "gap_eV": {"r²SCAN+rVV10": 2.33, "HSE06-D3(BJ)": 3.56}, "dipole_e_Å": 0.22}, {"state": "the saddle", "is": "a saddle", "energy_eV": -0.5, "lengths_Å": {"Ge118–Cl147": 2.47, "O139–H148": 1.33, "Cl147–H148": 1.49, "O139–Ge121": 2.05, "O139–Ge126": 2.06}, "angles_deg": {"H148–Cl147–Ge118": 85, "Cl147–H148–O139": 167, "Ge121–O139–H148": 110, "Ge126–O139–H148": 110}, "imaginary_wavenumber_per_cm": 431, "stiff_vibrations_per_cm": [1326, 3204], "bonded_neighbours_Å": {"Ge118": "O135 1.87, O136 1.87, O106 1.89, O129 1.90, O130 1.90, Cl147 2.47", "Ge121": "O140 1.79, O110 1.85, O133 1.89, O130 1.90, O109 1.92, O139 2.05", "Ge126": "O144 1.79, O114 1.85, O138 1.89, O129 1.90, O109 1.92, O139 2.06", "O139": "H146 1.00, Ge121 2.05, Ge126 2.06", "Cl147": "H148 1.49, Ge118 2.47", "H148": "Cl147 1.49"}, "bader_charges_e": {"Ge118": 2.47, "Ge121": 2.54, "Ge126": 2.54, "O139": -1.27, "Cl147": -0.47, "H148": 0.52}, "gap_eV": {"r²SCAN+rVV10": 2.34, "HSE06-D3(BJ)": 3.57}, "dipole_e_Å": 0.14}, {"state": "the path's end", "is": "a minimum", "energy_eV": -0.65, "lengths_Å": {"Ge118–Cl147": 2.28, "O139–H148": 1.02, "Cl147–H148": 2.01, "O139–Ge121": 2.16, "O139–Ge126": 2.16}, "stiff_vibrations_per_cm": [1508, 2825, 2854], "bonded_neighbours_Å": {"Ge118": "O135 1.87, O136 1.87, O129 1.91, O130 1.91, O106 1.97, Cl147 2.28", "Ge121": "O140 1.79, O110 1.83, O130 1.89, O133 1.89, O109 1.91, O139 2.16", "Ge126": "O144 1.79, O114 1.83, O129 1.89, O138 1.89, O109 1.91, O139 2.16", "O139": "H146 1.02, H148 1.02, Ge121 2.16, Ge126 2.16", "Cl147": "Ge118 2.28", "H148": "O139 1.02"}, "bader_charges_e": {"Ge118": 2.45, "Ge121": 2.54, "Ge126": 2.54, "O139": -1.35, "Cl147": -0.57, "H148": 0.69}, "gap_eV": {"r²SCAN+rVV10": 2.34, "HSE06-D3(BJ)": 3.58}, "dipole_e_Å": 0.1}, {"state": "the surface after the step", "is": "a minimum", "lengths_Å": {"Ge118–Cl147": 2.18}, "bonded_neighbours_Å": {"Ge118": "O136 1.88, O135 1.88, O130 1.93, O129 1.93, O106 2.06, Cl147 2.18", "Ge121": "O140 1.77, O110 1.79, O109 1.86, O133 1.89, O130 1.89", "Ge126": "O144 1.77, O114 1.79, O109 1.86, O138 1.89, O129 1.89", "Cl147": "Ge118 2.18"}, "bader_charges_e": {"Ge118": 2.42, "Ge121": 2.49, "Ge126": 2.49, "Cl147": -0.54}, "gap_eV": {"r²SCAN+rVV10": 2.18, "HSE06-D3(BJ)": 3.26}, "band_edges_from_the_vacuum_eV": {"r²SCAN+rVV10": {"highest_filled": -8.56, "lowest_empty": -6.38}, "HSE06-D3(BJ)": {"highest_filled": -9.29, "lowest_empty": -6.03}}, "dipole_e_Å": -0.25}, {"state": "the leaving gas", "is": "a molecule of H₂O", "lengths_Å": {"O139–H148": 0.96}, "stiff_vibrations_per_cm": [1636, 3782, 3885], "bonded_neighbours_Å": {"O139": "H146 0.96, H148 0.96", "H148": "O139 0.96"}, "bader_charges_e": {"O139": -1.23, "H148": 0.62}, "homo_lumo_gap_eV": {"r²SCAN+rVV10": 7.2, "HSE06-D3(BJ)": 7.96}}]}, "structures": {"about": "Positions in Å of the reacting groups and the atoms that hold them, with the vacuum along +z. The minima and saddles are r²SCAN+rVV10's. The slab is periodic in its plane, so two bonded atoms may be printed a cell apart.", "the path's start": "O106 5.15 7.56 14.71; O109 3.35 10.06 15.53; O110 5.71 11.77 15.45; O114 0.99 8.36 15.45; Ge118 5.16 7.55 16.54; Ge121 4.56 10.98 16.72; Ge126 2.09 9.20 16.72; O129 3.29 7.68 16.72; O130 5.62 9.37 16.72; O133 3.42 12.49 16.65; O135 4.64 5.78 16.75; O136 7.01 7.48 16.75; O138 1.02 10.76 16.65; O139 3.34 10.07 17.97; O140 5.65 11.75 17.91; O144 1.02 8.40 17.91; H146 2.87 10.73 18.54; Cl147 5.05 7.70 19.23; H148 4.29 8.75 19.05", "the saddle": "O106 5.16 7.55 14.73; O109 3.33 10.08 15.55; O110 5.71 11.80 15.43; O114 0.95 8.37 15.43; Ge118 5.14 7.57 16.62; Ge121 4.59 11.00 16.67; Ge126 2.07 9.18 16.67; O129 3.25 7.69 16.65; O130 5.62 9.41 16.65; O133 3.42 12.48 16.66; O135 4.63 5.79 16.78; O136 7.00 7.51 16.78; O138 1.02 10.76 16.66; O139 3.37 10.03 18.02; O140 5.65 11.75 17.89; O144 1.02 8.40 17.89; H146 2.90 10.68 18.62; Cl147 4.89 7.92 19.05; H148 4.05 9.09 18.66", "the path's end": "O106 5.16 7.56 14.76; O109 3.33 10.08 15.58; O110 5.72 11.81 15.42; O114 0.94 8.35 15.42; Ge118 5.15 7.57 16.73; Ge121 4.62 11.01 16.64; Ge126 2.04 9.15 16.64; O129 3.24 7.69 16.65; O130 5.63 9.42 16.65; O133 3.42 12.47 16.66; O135 4.62 5.77 16.74; O136 7.02 7.50 16.74; O138 1.03 10.75 16.66; O139 3.33 10.08 18.10; O140 5.65 11.76 17.89; O144 1.01 8.40 17.89; H146 2.83 10.77 18.66; Cl147 4.99 7.79 18.99; H148 3.83 9.39 18.66"}, "run_times": ["search for the lowest product with the learned potential PET-MAD and D3(BJ), 2 runs (146 to 148 atoms): 276 to 406 s each on 16 vCPUs (AMD EPYC, Intel Xeon).", "r²SCAN+rVV10 relaxation in VASP, with the learned potential PET-MAD choosing the steps, 9 runs (144 to 148 atoms): 732 to 2,012 s each on 32 vCPUs (AMD EPYC, Intel Xeon).", "r²SCAN+rVV10 single point in VASP, after a rough start in RPBE, 12 runs (144 to 148 atoms): 517 to 896 s each on 32 vCPUs (AMD EPYC, Intel Xeon).", "r²SCAN+rVV10 relaxation of a molecule in VASP, with the learned potential PET-MAD choosing the steps, 2 runs (2 to 3 atoms): 57 to 82 s each on 8 vCPUs (AMD EPYC).", "r²SCAN+rVV10 single point of a molecule in VASP, after a rough start in RPBE, 2 runs (2 to 3 atoms): 77 to 91 s each on 8 vCPUs (AMD EPYC).", "relaxations with the learned potential PET-MAD and D3(BJ), 2 runs (145 to 146 atoms): 261 to 353 s each on 8 vCPUs (AMD EPYC).", "search for the step's paths with the learned potential PET-MAD and D3(BJ) (148 atoms): 1,925 s on 16 vCPUs (Intel Xeon).", "starts for a second search with the learned potential PET-MAD and D3(BJ) (148 atoms): 424 s on 8 vCPUs (AMD EPYC).", "searches for saddles and their ends with a learned potential, and not DFT (148 atoms): 47 s on one shared H100.", "single points on a second search's paths with the learned potential PET-MAD and D3(BJ) (148 atoms): 90 s on 4 vCPUs (AMD EPYC).", "r²SCAN+rVV10 search for saddles and their ends in VASP, with the learned potential PET-MAD choosing the steps, 2 runs (148 atoms): 4,364 to 5,703 s each on 32 vCPUs (Intel Xeon).", "first guesses at the step's saddles with the learned potential PET-MAD and D3(BJ) (148 atoms): 235 s on 16 vCPUs (Intel Xeon).", "relaxations with a learned potential, and not DFT (145 atoms): 21 s on one shared H100.", "checks of the proposed structures with the learned potential PET-MAD and D3(BJ) (148 atoms): 53 s on 8 vCPUs (AMD EPYC).", "rev-vdW-DF2 single point in VASP, after a rough start in RPBE, 6 runs (145 to 148 atoms): 554 to 818 s each on 16 vCPUs (AMD EPYC).", "RPBE single point in VASP, after a rough start in RPBE, 6 runs (145 to 148 atoms): 484 to 657 s each on 16 vCPUs (AMD EPYC).", "HSE06-D3(BJ) single point in VASP, after a rough start in RPBE, 6 runs (145 to 148 atoms): 765 to 1,763 s each on 32 vCPUs (AMD EPYC, Intel Xeon).", "rev-vdW-DF2 single point of a molecule in VASP, after a rough start in RPBE, 2 runs (2 to 3 atoms): 40 to 48 s each on 8 vCPUs (AMD EPYC, Intel Xeon).", "RPBE single point of a molecule in VASP, after a rough start in RPBE, 2 runs (2 to 3 atoms): 18 to 26 s each on 8 vCPUs (AMD EPYC, Intel Xeon).", "HSE06-D3(BJ) single point of a molecule in VASP, after a rough start in RPBE, 2 runs (2 to 3 atoms): 30 to 37 s each on 8 vCPUs (AMD EPYC, Intel Xeon).", "r²SCAN+rVV10 force constants by finite differences in VASP, 5 runs (145 to 148 atoms): 17,573 to 26,802 s each on 32 vCPUs (AMD EPYC, Intel Xeon).", "r²SCAN+rVV10 force constants by finite differences in VASP, 2 runs (2 to 3 atoms): 359 to 375 s each on 8 vCPUs (AMD EPYC, Intel Xeon)."]}